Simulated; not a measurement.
{"series": "Guests making the same hops into vacancies of amorphous Cu₅₀Ta₅₀, in which only the guest changes", "guest": "Si", "host": "amorphous Cu₅₀Ta₅₀", "what": "One Si atom on a site of Cu or Ta, hopping into a vacancy of that site's element beside it. A real glass needn't diffuse by vacancies, which can close up, above all when it's warm.", "method": "Plane-wave PAW DFT in our DFT code, in neutral cells at the host's own lattice, with a Gaussian smearing of 0.1 eV and no vibrational terms. r²SCAN relaxed the atoms to about 0.025 eV/Å, and ran climbing-image elastic bands to 0.06, at the one k-point (¼, ¼, ¼) and without the program's default test that a top has only one unstable direction. Its energies are single points with a search for lower electronic states, on a shifted 2×2×2 mesh, with a smooth cutoff centred on 510 eV, and are extrapolated to no smearing. PBEsol and RPBE have the same structures, scaled to the host's volume in that functional, with no relaxation or search of their own, so a very low barrier can come out negative. They start from r²SCAN's state, or for a foreign guest from V to Ni afresh, with a moment on it.", "search": "The learned potential PET-MAD-S 1.6 tried 24 random vacancies, each with up to three of its nearest like atoms. 12 stayed open at both ends of a hop with a barrier, and each took its easiest such hop. r²SCAN ran 10 of them for the host's own atom, and these are among those that it confirmed. So they aren't a fair sample of all its sites, and probably favour that atom over a guest. A guest starts from that atom's band. The potential also relaxed three bowed paths for it, and r²SCAN ran the lowest that went another way, if that was about as low. Other neighbours' hops, and the vacancy's way back round the guest, weren't tried.", "definitions": "The substitution energy is that of exchanging a host atom for the guest, with both elements as reservoirs. It and the binding count from any lower state to which the host relaxed once its atom was put back (host_settled_by_eV). A vacancy's formation energy is against its own element too. The binding is positive where the guest makes the vacancy cheaper to form. The barrier is the path's top over its start. The activation over the host's own atom is the guest's barrier, less that atom's on the same hop and less the binding. An element's reference is its crystal, relaxed in each functional: diamond-type Si; face-centred cubic Cu; body-centred cubic Ta. A rate is (kT/h) exp(−barrier/kT), with that prefactor assumed, for a guest that is already at the start. It ignores the hop back, and so is no rate of diffusion. Neighbours lie within 0.45 Å of the sum of the two covalent radii. Charges and volumes are Bader's, and are null where the program warned of unstable basins at or beside the guest, and for Be, whose charges proved erratic. Moments are Hirshfeld's, and in a host that is otherwise no magnet a small one on the cell alone may be an artefact. atoms_near lists those within 3.6 Å of the guest, by their x, y and z from it in Å. band is at the one k-point, and gives each image's distance of the guest from its start in Å, and its energy in eV. Of the other bands, an unfinished one was usually stopped as too high, so its top is no saddle, and one to no well ends under 0.05 eV below its top. band's_warnings are the program's own codes. estimated_change_at_a_relaxed_volume_eV comes from the pressures and the bulk modulus, and isn't included in any value.", "lab_check": "This missed its check. In 14 cases in glasses of metals alone, changes between guests in the main method's mean activation over the host's own atom were set against those in measured activation energies of diffusion (Hahn et al., 1987; Dörner and Mehrer, 1991; Sharma et al., 1994; Faupel et al., 2003). They were off by a mean of 0.28 eV, or 99% of their measured size, and 3 of the 6 over 0.3 eV had the right sign. No barrier, binding, substitution energy or vacancy's energy was checked by itself.", "known_errors": "Sites differ, and one guest's barriers in one host scatter by a median 60% of their mean. A missed path leaves a barrier too high. Twice as many bowed paths from another seed moved 48 barriers by a mean of 0.000 eV (0.0% of their mean size). Going from the one k-point to the mesh moved 1309 barriers of voids and vacancies by a mean of 0.05 eV (5% of their mean size), and a 3×3×3 mesh then moved 16 voids' barriers by a mean of 0.02 eV (1% of their mean size). VASP's r²SCAN, on the same structures, differed from 23 barriers by a mean of 0.005 eV (0.5% of their mean size). The test of a top's order left 13 voids' barriers unchanged, 12 of them in metallic glasses. Three more, in trial cells of nitrides, gave no comparison, as the repeat found a lower start. No larger cell was tried.", "the_host": {"cells": "3 periodic cells with no surface, chosen from four or five for a low energy and no strong Bragg peak, though so small a cell can be partly ordered or demixed. Learned potentials quenched them from the melt (NEP89, under 1 GPa, at about 2 K/ps; PET-MAD-S 1.6 at about 50 K/ps). The learned PET-MAD-S 1.6 annealed each briefly and kept whichever of 550 or more local disturbances, swaps of unlike atoms among them, lowered it, and r²SCAN relaxed it to about zero stress. Such a glass can still settle further, and a deposited film can be more porous, less pure or crystalline.", "atoms_in_a_cell": {"Cu": 50, "Ta": 50}, "in_r²SCAN_without_spin": {"density_g_cm3": 13.54, "one_cell's_rough_bulk_modulus_GPa": 190, "states_at_the_Fermi_level_per_eV_and_atom": 0.66}}, "over_the_hops": {"on_Cu_sites": {"substitution_energy_eV": {"count": 2, "mean": {"r²SCAN": -1.14, "PBEsol": -1.21, "RPBE": -1.06}, "r²SCAN's_range": [-1.3, -0.99], "r²SCAN's_standard_error": 0.16, "methods'_agreement_beyond_0.05_eV": {"on_each_member's_sign": {"agree": 2, "disagree": 0}, "on_each_pair's_order": {"agree": 1, "disagree": 0}}}, "binding_to_the_vacancy_eV": {"count": 2, "mean": {"r²SCAN": 0.25, "PBEsol": 0.23, "RPBE": 0.22}, "r²SCAN's_range": [0.19, 0.32], "r²SCAN's_standard_error": 0.07, "methods'_agreement_beyond_0.05_eV": {"on_each_member's_sign": {"agree": 2, "disagree": 0}, "on_each_pair's_order": {"agree": 1, "disagree": 0}}}, "barrier_eV": {"count": 2, "mean": {"r²SCAN": 0.94, "PBEsol": 0.83, "RPBE": 0.77}, "r²SCAN's_range": [0.11, 1.77], "r²SCAN's_standard_error": 0.83, "methods'_agreement_beyond_0.05_eV": {"on_each_member's_sign": {"agree": 1, "disagree": 0, "too_close_to_tell": 1}, "on_each_pair's_order": {"agree": 1, "disagree": 0}}}, "activation_over_the_host's_own_atom_eV": {"count": 2, "mean": {"r²SCAN": -0.09, "PBEsol": -0.13, "RPBE": -0.05}, "r²SCAN's_range": [-0.62, 0.45], "r²SCAN's_standard_error": 0.54, "methods'_agreement_beyond_0.05_eV": {"on_each_member's_sign": {"agree": 2, "disagree": 0}, "on_each_pair's_order": {"agree": 1, "disagree": 0}}}}, "on_Ta_sites": {"substitution_energy_eV": {"count": 2, "mean": {"r²SCAN": -0.58, "PBEsol": -0.7, "RPBE": -0.54}, "r²SCAN's_range": [-1.11, -0.06], "r²SCAN's_standard_error": 0.52, "methods'_agreement_beyond_0.05_eV": {"on_each_member's_sign": {"agree": 2, "disagree": 0}, "on_each_pair's_order": {"agree": 1, "disagree": 0}}}, "binding_to_the_vacancy_eV": {"count": 1, "mean": {"r²SCAN": -0.35, "PBEsol": -0.33, "RPBE": -0.33}, "methods'_agreement_beyond_0.05_eV": {"on_each_member's_sign": {"agree": 1, "disagree": 0}}}, "barrier_eV": {"count": 1, "mean": {"r²SCAN": 0.53, "PBEsol": 0.43, "RPBE": 0.46}, "methods'_agreement_beyond_0.05_eV": {"on_each_member's_sign": {"agree": 1, "disagree": 0}}}, "activation_over_the_host's_own_atom_eV": {"count": 1, "mean": {"r²SCAN": 0.26, "PBEsol": 0.18, "RPBE": 0.18}, "methods'_agreement_beyond_0.05_eV": {"on_each_member's_sign": {"agree": 1, "disagree": 0}}}}}, "hops": [{"hop": 1, "cell": 1, "between_sites_of": "Cu", "barrier_eV": {"r²SCAN": 0.11, "PBEsol": 0.04, "RPBE": -0.02}, "end_over_start_eV": {"r²SCAN": -0.95, "PBEsol": -0.86, "RPBE": -0.94}, "substitution_energy_eV": {"r²SCAN": -0.99, "PBEsol": -1.07, "RPBE": -0.88}, "binding_to_the_vacancy_eV": {"r²SCAN": 0.32, "PBEsol": 0.29, "RPBE": 0.31}, "activation_over_the_host's_own_atom_eV": {"r²SCAN": -0.62, "PBEsol": -0.61, "RPBE": -0.55}, "barrier_of_the_host's_own_atom_eV": {"r²SCAN": 0.41, "PBEsol": 0.36, "RPBE": 0.22}, "vacancy's_formation_energy_with_no_guest_eV": {"r²SCAN": 1.81, "PBEsol": 1.83, "RPBE": 1.63}, "log10_of_the_hop's_rate_per_s": {"100 °C": {"r²SCAN": 11.4, "PBEsol": 12.3, "RPBE": 12.9, "spread": 1.5}, "400 °C": {"r²SCAN": 12.3, "PBEsol": 12.8, "RPBE": 13.1, "spread": 0.8}}, "in_r²SCAN": {"with_no_vacancy": {"distance_from_the_site_Å": 0.2, "neighbours": {"Cu": {"count": 4, "shortest_Å": 2.35, "mean_Å": 2.47}, "Ta": {"count": 7, "shortest_Å": 2.68, "mean_Å": 2.89}}, "charge_e": null, "moment_μB": 0.0}, "at_the_start": {"neighbours": {"Cu": {"count": 3, "shortest_Å": 2.4, "mean_Å": 2.54}, "Ta": {"count": 7, "shortest_Å": 2.68, "mean_Å": 2.79}}, "charge_e": -0.89, "volume_Å³": 17.4, "moment_μB": 0.0, "atoms_near": "Cu -1.32 1.00 -1.74; Cu -1.35 2.21 0.30; Cu 0.82 0.38 -2.45; Ta 1.54 -1.92 -1.04; Ta -0.88 0.72 2.50; Ta 2.28 0.62 1.43; Ta -2.70 -0.21 0.65; Ta 0.84 -1.78 2.02; Ta -1.37 -1.79 -1.71; Ta 1.10 2.56 -0.84; Cu 0.67 2.67 1.71; Ta 3.19 0.41 -1.06"}, "at_the_top": {"neighbours": {"Cu": {"count": 1, "shortest_Å": 2.5, "mean_Å": 2.5}, "Ta": {"count": 6, "shortest_Å": 2.57, "mean_Å": 2.71}}, "charge_e": -0.9, "volume_Å³": 18.3, "moment_μB": 0.0, "atoms_near": "Cu -1.03 1.34 -1.84; Ta 1.82 -1.24 -1.33; Ta -2.58 0.35 0.45; Ta -0.64 1.22 2.26; Ta -1.21 -1.37 -2.02; Ta 1.43 -1.34 1.92; Cu -1.13 2.72 0.07; Ta 2.49 1.17 1.09; Cu 1.11 0.99 -2.76; Ta 0.23 -3.36 -0.24; Ta 1.26 3.02 -1.11; Cu 0.88 3.16 1.44"}, "moving_most_across_the_top": "the guest", "at_the_end": {"neighbours": {"Ta": {"count": 9, "shortest_Å": 2.59, "mean_Å": 2.73}}, "charge_e": -1.34, "volume_Å³": 18.8, "moment_μB": 0.0}, "jump_Å": 2.09, "neighbours_left_behind": 5, "other_atoms_that_moved_over_1_Å": [], "band": [[0.0, 0.0], [0.2, 0.05], [0.6, 0.16], [1.1, 0.0], [1.5, -0.39], [1.9, -0.74], [2.1, -0.84]], "moved_with_spin": false, "rise_in_the_cell's_pressure_from_start_to_top_GPa": 0.1, "estimated_change_at_a_relaxed_volume_eV": {"barrier": 0.0}}}, {"hop": 2, "cell": 1, "between_sites_of": "Ta", "barrier_eV": {"r²SCAN": 0.53, "PBEsol": 0.43, "RPBE": 0.46}, "end_over_start_eV": {"r²SCAN": -0.05, "PBEsol": -0.03, "RPBE": -0.01}, "substitution_energy_eV": {"r²SCAN": -0.06, "PBEsol": -0.19, "RPBE": -0.06}, "binding_to_the_vacancy_eV": {"r²SCAN": -0.35, "PBEsol": -0.33, "RPBE": -0.33}, "activation_over_the_host's_own_atom_eV": {"r²SCAN": 0.26, "PBEsol": 0.18, "RPBE": 0.18}, "barrier_of_the_host's_own_atom_eV": {"r²SCAN": 0.62, "PBEsol": 0.58, "RPBE": 0.61}, "vacancy's_formation_energy_with_no_guest_eV": {"r²SCAN": 2.24, "PBEsol": 2.27, "RPBE": 2.0}, "log10_of_the_hop's_rate_per_s": {"100 °C": {"r²SCAN": 5.7, "PBEsol": 7.1, "RPBE": 6.7, "spread": 1.4}, "400 °C": {"r²SCAN": 9.2, "PBEsol": 10.0, "RPBE": 9.7, "spread": 0.8}}, "in_r²SCAN": {"with_no_vacancy": {"distance_from_the_site_Å": 0.3, "neighbours": {"Cu": {"count": 3, "shortest_Å": 2.54, "mean_Å": 2.61}, "Ta": {"count": 7, "shortest_Å": 2.58, "mean_Å": 2.82}}, "charge_e": -0.71, "volume_Å³": 16.9, "moment_μB": 0.0}, "at_the_start": {"neighbours": {"Cu": {"count": 4, "shortest_Å": 2.53, "mean_Å": 2.65}, "Ta": {"count": 6, "shortest_Å": 2.76, "mean_Å": 2.88}}, "charge_e": -0.55, "volume_Å³": 18.9, "moment_μB": 0.0, "atoms_near": "Cu -0.72 -0.88 2.26; Cu 0.31 1.39 -2.23; Cu 1.14 -2.07 1.22; Ta 1.72 2.15 0.06; Ta -2.67 0.38 0.66; Cu 0.17 -0.92 -2.61; Ta -2.15 0.20 -1.88; Ta -1.07 2.65 -0.24; Ta -0.45 1.83 2.22; Ta 1.79 0.15 2.54; Ta 2.14 -2.21 -1.16"}, "at_the_top": {"neighbours": {"Cu": {"count": 3, "shortest_Å": 2.4, "mean_Å": 2.5}, "Ta": {"count": 4, "shortest_Å": 2.75, "mean_Å": 2.9}}, "charge_e": -0.26, "volume_Å³": 18.9, "moment_μB": 0.0, "atoms_near": "Cu 0.51 0.14 -2.34; Cu 1.51 -1.09 1.64; Cu -0.34 0.16 2.59; Ta -1.84 1.32 -1.57; Ta -2.21 1.37 1.00; Ta 2.44 -1.16 -0.77; Cu 0.64 2.45 -1.94; Ta 0.35 -3.23 0.21; Cu -0.53 -2.30 2.51; Ta -3.37 -0.98 -0.66"}, "moving_most_across_the_top": "the guest", "at_the_end": {"neighbours": {"Cu": {"count": 2, "shortest_Å": 2.37, "mean_Å": 2.4}, "Ta": {"count": 7, "shortest_Å": 2.72, "mean_Å": 2.92}}, "charge_e": -0.5, "volume_Å³": 18.6, "moment_μB": 0.0}, "jump_Å": 2.34, "neighbours_left_behind": 7, "other_atoms_that_moved_over_1_Å": [], "band": [[0.0, 0.0], [0.3, 0.1], [0.7, 0.37], [1.1, 0.51], [1.6, 0.34], [2.0, -0.02], [2.3, -0.12]], "moved_with_spin": false, "rise_in_the_cell's_pressure_from_start_to_top_GPa": -0.02, "estimated_change_at_a_relaxed_volume_eV": {"barrier": 0.0}}}, {"hop": 3, "cell": 2, "between_sites_of": "Ta", "no_barrier": "Beside this guest, a host atom (Cu) moved into the vacancy, so the guest doesn't make this hop.", "no_binding": "The vacancy didn't stay open beside this guest.", "substitution_energy_eV": {"r²SCAN": -1.11, "PBEsol": -1.21, "RPBE": -1.02}, "barrier_of_the_host's_own_atom_eV": {"r²SCAN": 0.22, "PBEsol": 0.18, "RPBE": 0.2}, "vacancy's_formation_energy_with_no_guest_eV": {"r²SCAN": 2.41, "PBEsol": 2.34, "RPBE": 2.19}, "in_r²SCAN": {"with_no_vacancy": {"distance_from_the_site_Å": 0.4, "neighbours": {"Cu": {"count": 4, "shortest_Å": 2.36, "mean_Å": 2.53}, "Ta": {"count": 6, "shortest_Å": 2.65, "mean_Å": 2.74}}, "charge_e": -0.7, "volume_Å³": 16.0, "moment_μB": 0.0}, "at_the_start": {"neighbours": {"Cu": {"count": 5, "shortest_Å": 2.4, "mean_Å": 2.49}, "Ta": {"count": 5, "shortest_Å": 2.72, "mean_Å": 2.77}}, "charge_e": -0.53, "volume_Å³": 15.8, "moment_μB": 0.0, "atoms_near": "Cu 2.06 0.67 -1.02; Cu 0.26 1.09 2.20; Cu 0.39 -1.31 2.07; Cu -1.91 1.62 -0.03; Cu -1.95 -0.23 1.70; Ta 0.44 -1.37 -2.31; Ta -0.06 1.45 -2.30; Ta -0.68 -2.67 0.01; Ta -2.24 -0.56 -1.51; Ta 0.50 2.84 0.17; Cu 2.57 1.51 1.27; Cu 2.82 -1.04 1.39"}}}, {"hop": 4, "cell": 3, "between_sites_of": "Cu", "barrier_eV": {"r²SCAN": 1.77, "PBEsol": 1.62, "RPBE": 1.56}, "end_over_start_eV": {"r²SCAN": 0.58, "PBEsol": 0.55, "RPBE": 0.47}, "substitution_energy_eV": {"r²SCAN": -1.3, "PBEsol": -1.35, "RPBE": -1.25}, "binding_to_the_vacancy_eV": {"r²SCAN": 0.19, "PBEsol": 0.17, "RPBE": 0.13}, "activation_over_the_host's_own_atom_eV": {"r²SCAN": 0.45, "PBEsol": 0.36, "RPBE": 0.46}, "barrier_of_the_host's_own_atom_eV": {"r²SCAN": 1.14, "PBEsol": 1.1, "RPBE": 0.97}, "vacancy's_formation_energy_with_no_guest_eV": {"r²SCAN": 0.45, "PBEsol": 0.48, "RPBE": 0.47}, "log10_of_the_hop's_rate_per_s": {"100 °C": {"r²SCAN": -11.0, "PBEsol": -9.0, "RPBE": -8.2, "spread": 2.8}, "400 °C": {"r²SCAN": -0.1, "PBEsol": 1.0, "RPBE": 1.5, "spread": 1.6}}, "in_r²SCAN": {"with_no_vacancy": {"distance_from_the_site_Å": 0.2, "neighbours": {"Cu": {"count": 4, "shortest_Å": 2.33, "mean_Å": 2.47}, "Ta": {"count": 5, "shortest_Å": 2.55, "mean_Å": 2.63}}, "charge_e": -0.73, "volume_Å³": 15.1, "moment_μB": 0.0}, "at_the_start": {"neighbours": {"Cu": {"count": 4, "shortest_Å": 2.31, "mean_Å": 2.46}, "Ta": {"count": 5, "shortest_Å": 2.56, "mean_Å": 2.63}}, "charge_e": -0.78, "volume_Å³": 15.3, "moment_μB": 0.0, "atoms_near": "Cu -0.64 0.57 -2.15; Cu 1.23 1.41 1.56; Cu 1.29 1.93 -0.88; Ta -1.26 0.11 2.23; Ta 1.62 -1.47 1.34; Cu -1.11 -2.18 0.87; Ta 1.35 -1.10 -1.95; Ta -1.19 2.42 -0.07; Ta -2.63 -0.13 -0.60; Cu -1.13 -2.25 -1.54; Ta 3.27 0.29 -0.09; Cu 0.87 -0.14 3.45"}, "at_the_top": {"neighbours": {"Cu": {"count": 3, "shortest_Å": 2.24, "mean_Å": 2.31}, "Ta": {"count": 5, "shortest_Å": 2.5, "mean_Å": 2.83}}, "charge_e": -0.38, "volume_Å³": 16.0, "moment_μB": 0.0, "atoms_near": "Cu -1.35 -1.04 1.45; Cu -1.65 -1.02 -1.14; Cu -0.61 1.94 -1.34; Ta 1.72 0.86 -1.60; Ta 1.58 0.06 2.02; Ta -1.09 1.43 2.26; Ta -2.72 1.22 -0.07; Cu -0.29 -0.23 -3.01; Ta 3.04 -1.05 -0.17; Ta 0.53 -3.06 1.10; Ta 0.53 -2.87 -2.04; Cu 1.30 3.32 -0.26"}, "moving_most_across_the_top": "the guest", "at_the_end": {"neighbours": {"Cu": {"count": 2, "shortest_Å": 2.28, "mean_Å": 2.31}, "Ta": {"count": 6, "shortest_Å": 2.51, "mean_Å": 2.67}}, "charge_e": -0.88, "volume_Å³": 16.8, "moment_μB": 0.0}, "jump_Å": 2.86, "neighbours_left_behind": 6, "other_atoms_that_moved_over_1_Å": [], "band": [[0.0, 0.0], [0.1, 0.12], [0.6, 0.8], [1.0, 1.47], [1.5, 1.83], [2.1, 1.4], [2.6, 0.9], [2.9, 0.74]], "moved_with_spin": false, "rise_in_the_cell's_pressure_from_start_to_top_GPa": 0.36, "estimated_change_at_a_relaxed_volume_eV": {"barrier": 0.02}}}], "run_times": ["r²SCAN relaxations and elastic bands in our DFT code, for a hop into a vacancy, 3 runs (99 atoms): 32 to 36 s each on one H200.", "searches for lower electronic states, and single points in r²SCAN, PBEsol and RPBE, in our DFT code, 6 runs (99 to 100 atoms): 49 to 163 s each on one H200.", "a search for paths on the learned potential PET-MAD-S 1.6, 4 runs (99 atoms): 332 to 809 s each on 4 vCPUs (AMD EPYC).", "r²SCAN relaxations and elastic bands in our DFT code, for a hop into a vacancy, 4 runs (99 atoms): 529 to 1,462 s each on 16 vCPUs (AMD EPYC, Intel Xeon).", "searches for lower electronic states, and single points in r²SCAN, PBEsol and RPBE, in our DFT code, 5 runs (99 to 100 atoms): 58 to 184 s each on one H100.", "r²SCAN relaxations in our DFT code, of a guest on the host's site, 4 runs (100 atoms): 200 to 280 s each on 8 vCPUs (AMD EPYC).", "searches for lower electronic states, and single points in r²SCAN, PBEsol and RPBE, in our DFT code, 4 runs (100 atoms): 1,280 to 4,523 s each on 16 vCPUs (AMD EPYC, AMD EPYC 9755, Intel Xeon).", "r²SCAN relaxations and elastic bands in our DFT code, for a hop into a vacancy (99 atoms): 32 s on one H100.", "r²SCAN relaxation of an element's crystal in our DFT code, 3 runs (1 to 2 atoms): 6 to 11 s each on 8 vCPUs (AMD EPYC).", "PBEsol relaxation of an element's crystal in our DFT code, 3 runs (1 to 2 atoms): 5 to 8 s each on 8 vCPUs (AMD EPYC).", "RPBE relaxation of an element's crystal in our DFT code, 3 runs (1 to 2 atoms): 6 to 9 s each on 8 vCPUs (AMD EPYC)."]}